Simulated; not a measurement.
{"subject": "Diffusion of Ga along the coincidence interface of Ir(111) with Ti-terminated TiN(111)", "series": ["Solutes and the host's own atoms diffusing along the coincidence interface of Ir(111) with Ti-terminated TiN(111), in which the moving element changes", "Diffusion of Ga along interfaces of Ir (fcc), in which the liner or cap changes"], "method": "Plane-wave PAW r²SCAN, at a cutoff of 570 eV, with no spin–orbit coupling, zero-point energy, tunnelling or entropy. The periodic cell has 187 sites and one defect, 10.9 Å from its images. Its size is fixed, as are the atoms at its second interface, 13.4 Å away through the Ir and 9.4 Å on the other side. The perfect crystal's cell has 108 sites, and meshes that are about as dense. A learned potential proposed the defect's forms and the hops between them, some of several atoms at once, from 4.5 Å into the Ir, where heights are negative, to 1.0 Å beyond the interface. The guest wasn't tried on the sites of the TiN or inside that, where it may lie lower. An optimiser of ours then relaxed on r²SCAN's forces the forms that might be lowest, and the forms and saddles of the lowest routes, aiming at 0.03 eV/Å, on 4 k-points and with a Gaussian smearing of 0.25 eV. Those runs had no spin. For some lesser hop it found only a path that stays under the route's top, and no saddle. Hops in which atoms pass from site to site in a ring round the cell were left out. Each relaxed hop was traced from end to end, in steps that move no atom by more than about 1 Å, so a short one may have no points but its ends and its top. No frequencies were calculated. Each energy is a single point on 25 k-points, with a search for lower electronic states, extrapolated from a smearing of 0.15 eV. There the program solves a few k-points and interpolates to the rest, and the search's trials take a coarser mesh. The other methods are such single points on r²SCAN's deciding structures, on 25 k-points, scaled to their own volume of Ir: PBEsol (480 eV, lengths × 0.9959) and RPBE (480 eV, lengths × 1.011). Lengths, charges and moments are r²SCAN's. A route is a chain of hops that carries Ga on without end, at least partly along the named direction, and its migration barrier is its highest point over that defect's lowest form. A guest and its vacancy or extra atom travel together, within about half the cell's width, so routes on which they part are left out. Each activation energy counts from the lowest state in its own cell, so where the interface binds the mover it can have a higher one than the crystal and still carry more. An activation energy adds the cost of forming that defect from the lowest state of Ga in the same cell, with the host's atoms taken from or given to the perfect crystal.", "known_errors": "In random cases without a gap, a second search, twice as hard and on another potential, changed the easiest direction's value by 0.03 eV on average (2% of the mean value), and by over 0.1 eV in 4 of 32, and the other direction's by 0.02 eV on average (1% of the mean value), and by over 0.1 eV in 3 of 32. In tests, mostly of metals' grain boundaries, a new search in a cell of about twice the area changed the easiest direction's value by 0.15 eV on average (8% of the mean value), and by over 0.1 eV in 7 of 12, and the other direction's by 0.13 eV on average (6% of the mean value), and by over 0.1 eV in 3 of 11. One ordered boundary or interface at 0 K isn't a real one, which is more disordered and has many routes.", "lab_check": "This sort missed its lab check, of activation energies along wires' interfaces. Differences between liners or caps were off by 0.39 eV, or 128% of their measured size. Real liners and caps are often amorphous, and ours are crystals.", "clean_interface": {"method": "r²SCAN", "surface_cells_of_wire_and_partner": [16, 13], "angle_between_their_shortest_lattice_vectors_deg": 13.9, "wire_strain_percent": 0, "partner_principal_strains_percent": [0.8, 0.8], "wire_thickness_A": 13.4, "partner_thickness_A": 9.4, "wire_atoms_in_a_full_layer": 16, "wire_atoms_added_at_the_interface": 0, "wires_outer_layers": [{"atoms": 16, "spacing_from_the_partners_first_layer_A": 2.2}], "pairs_across_the_interface": {"Ir-N": {"shortest_A": 3.36}, "Ir-Ti": {"shortest_A": 2.41, "within_3.61_A": {"pairs_per_nm2": 46.9, "mean_A": 2.88}}}, "work_of_separation_J_m2": 5.85, "work_of_parting_one_layer_within_the_wire_J_m2": 3.65, "found_by": "learned potentials' searches over translations and the number of the wire's atoms, with the lowest forms relaxed in r²SCAN. The orientation and termination were chosen, and the interface was kept sharp."}, "doubts": ["Some of these results are doubtful; see the notes after them."], "in_the_perfect_crystal": [{"defect": "Ga on a site", "searched": {"PET-MAD": {"starts": 5, "forms": 1}, "r²SCAN": {"forms": 1}}, "forms": [{"form": "A", "Ga": {"neighbours_A": {"Ir": [2.72, 2.72, 2.72, 2.72, 2.72, 2.72, 2.72, 2.72, 2.72, 2.72, 2.72, 2.72]}, "next_atom_beyond_those_A": 3.83, "Voronoi_volume_A3": 14.3, "from_the_nearest_Ir_site_A": 0.0, "Bader_charge_e": 0.93}, "over_the_lowest_form_eV": {"r²SCAN": 0.0}}], "lowest_form_over_the_lowest_state_of_Ga_here_eV": {"r²SCAN": 0.0, "PBEsol": 0.0, "RPBE": 0.0}}, {"defect": "Ga in place of Ir, with one Ir vacancy", "searched": {"PET-MAD": {"starts": 20, "forms": 5, "paths": 13}, "r²SCAN": {"forms": 3, "paths": 2}}, "forms": [{"form": "A", "Ga": {"neighbours_A": {"Ir": [2.63, 2.63, 2.63, 2.63, 2.71, 2.71, 2.82, 2.82, 2.82, 2.82, 2.89]}, "next_atom_beyond_those_A": 3.67, "Voronoi_volume_A3": 15.7, "from_the_nearest_Ir_site_A": 0.19, "Bader_charge_e": 0.88}, "emptiest_Ir_site_before_it_was_emptied": {"neighbours_A": {"Ir": [2.72, 2.72, 2.72, 2.72, 2.72, 2.72, 2.72, 2.72, 2.72, 2.72, 2.72, 2.72]}, "next_atom_beyond_those_A": 3.84, "Voronoi_volume_A3": 14.2}, "nearest_atom_to_that_site_now_A": 2.53, "Ga_to_that_A": 2.53, "over_the_lowest_form_eV": {"r²SCAN": 0.0}}, {"form": "B", "Ga": {"neighbours_A": {"Ir": [2.7, 2.7, 2.7, 2.7, 2.72, 2.72, 2.74, 2.74, 2.74, 2.74, 2.74, 2.79]}, "next_atom_beyond_those_A": 3.8, "Voronoi_volume_A3": 14.4, "from_the_nearest_Ir_site_A": 0.05, "Bader_charge_e": 0.94}, "emptiest_Ir_site_before_it_was_emptied": {"neighbours_A": {"Ir": [2.72, 2.72, 2.72, 2.72, 2.72, 2.72, 2.72, 2.72, 2.72, 2.72, 2.72, 2.72]}, "next_atom_beyond_those_A": 3.84, "Voronoi_volume_A3": 14.2}, "nearest_atom_to_that_site_now_A": 2.65, "Ga_to_that_A": 5.39, "over_the_lowest_form_eV": {"r²SCAN": 0.06}}], "lowest_form_over_the_lowest_state_of_Ga_here_eV": {"r²SCAN": 1.55, "PBEsol": 1.75, "RPBE": 1.43}, "main_hops": [{"hop": 1, "between_forms": ["A", "A"], "atoms_that_move_A": [["Ga", 2.33]], "Ga_at_the_top": {"neighbours_A": {"Ir": [2.43, 2.43, 2.43, 2.43]}, "next_atom_beyond_those_A": 3.01, "Voronoi_volume_A3": 17.6, "Bader_charge_e": 0.89}, "top_over_its_two_ends_eV": {"r²SCAN": [0.36, 0.36]}, "top_over_the_lowest_form_eV": {"r²SCAN": 0.36}}, {"hop": 2, "between_forms": ["A", "A"], "atoms_that_move_A": [["Ir", 2.7]], "Ir_at_the_top": {"neighbours_A": {"Ga": [2.42], "Ir": [2.47, 2.5, 2.58, 2.81, 2.81, 3.07, 3.07]}, "next_atom_beyond_those_A": 3.49, "Voronoi_volume_A3": 17.8, "Bader_charge_e": -0.08}, "top_over_its_two_ends_eV": {"r²SCAN": [2.41, 2.41]}, "top_over_the_lowest_form_eV": {"r²SCAN": 2.41}}], "lowest_route_in_any_direction": {"hops_in_a_repeat": 4, "repeat_A": 2.72, "highest_hop": 2, "migration_barrier_eV": {"r²SCAN": 2.41, "PBEsol": 2.54, "RPBE": 2.3}}}, {"defect": "Ga as an interstitial, or on a site beside an interstitial Ir atom", "not_calculated": "The learned potential put this defect's forms, and any routes that it found, over 1 eV above another's."}], "at_the_interface": [{"defect": "Ga on a site", "searched": {"PET-MAD": {"starts": 28, "forms": 12}, "r²SCAN": {"forms": 6}}, "forms": [{"form": "A", "Ga": {"height_A": -3.31, "neighbours_A": {"Ir": [2.69, 2.71, 2.71, 2.71, 2.72, 2.73, 2.75, 2.75, 2.77, 2.77, 2.79, 2.8]}, "next_atom_beyond_those_A": 3.79, "Voronoi_volume_A3": 14.6, "from_the_nearest_Ir_site_A": 0.05, "Bader_charge_e": 0.87}, "over_the_lowest_form_eV": {"r²SCAN": 0.0}}, {"form": "B", "Ga": {"height_A": -3.29, "neighbours_A": {"Ir": [2.69, 2.71, 2.71, 2.72, 2.73, 2.75, 2.76, 2.77, 2.78, 2.8, 2.8, 2.8]}, "next_atom_beyond_those_A": 3.74, "Voronoi_volume_A3": 14.7, "from_the_nearest_Ir_site_A": 0.06, "Bader_charge_e": 0.86}, "over_the_lowest_form_eV": {"r²SCAN": 0.04}}, {"form": "C", "Ga": {"height_A": -3.28, "neighbours_A": {"Ir": [2.7, 2.71, 2.72, 2.72, 2.74, 2.76, 2.77, 2.78, 2.78, 2.78, 2.8, 2.81]}, "next_atom_beyond_those_A": 3.79, "Voronoi_volume_A3": 14.8, "from_the_nearest_Ir_site_A": 0.07, "Bader_charge_e": 0.85}, "over_the_lowest_form_eV": {"r²SCAN": 0.06}}], "lowest_form_over_the_lowest_state_of_Ga_here_eV": {"r²SCAN": 0.0, "PBEsol": 0.0, "RPBE": 0.0}}, {"defect": "Ga in place of Ir, with one Ir vacancy", "searched": {"PET-MAD": {"starts": 292, "forms": 293, "paths": 1101}, "r²SCAN": {"forms": 55, "paths": 28, "further_tops_looked_at": 26}}, "forms": [{"form": "A", "Ga": {"height_A": -3.24, "neighbours_A": {"Ir": [2.64, 2.65, 2.65, 2.68, 2.71, 2.76, 2.77, 2.79, 2.82, 2.85, 2.85]}, "next_atom_beyond_those_A": 3.63, "Voronoi_volume_A3": 15.7, "from_the_nearest_Ir_site_A": 0.15, "Bader_charge_e": 0.84}, "emptiest_Ir_site_before_it_was_emptied": {"height_A": -1.22, "neighbours_A": {"Ti": [2.41], "Ir": [2.67, 2.67, 2.67, 2.69, 2.69, 2.7, 2.72, 2.73, 2.74]}, "next_atom_beyond_those_A": 3.47, "Voronoi_volume_A3": 14.5}, "nearest_atom_to_that_site_now_A": 2.16, "Ga_to_that_A": 2.57, "over_the_lowest_form_eV": {"r²SCAN": 0.0}}, {"form": "B", "Ga": {"height_A": -3.4, "neighbours_A": {"Ir": [2.57, 2.65, 2.67, 2.69, 2.71, 2.74, 2.74, 2.79, 2.79, 2.83, 2.83]}, "next_atom_beyond_those_A": 3.73, "Voronoi_volume_A3": 15.3, "from_the_nearest_Ir_site_A": 0.05, "Bader_charge_e": 0.83}, "emptiest_Ir_site_before_it_was_emptied": {"height_A": -3.42, "neighbours_A": {"Ir": [2.68, 2.68, 2.68, 2.69, 2.69, 2.69, 2.72, 2.72, 2.72, 2.74, 2.74, 2.74]}, "next_atom_beyond_those_A": 3.82, "Voronoi_volume_A3": 14.0}, "nearest_atom_to_that_site_now_A": 2.53, "Ga_to_that_A": 2.72, "over_the_lowest_form_eV": {"r²SCAN": 0.02}}, {"form": "C", "Ga": {"height_A": -3.13, "neighbours_A": {"Ir": [2.62, 2.65, 2.65, 2.68, 2.74, 2.77, 2.79, 2.84, 2.87, 2.89, 2.93]}, "next_atom_beyond_those_A": 3.65, "Voronoi_volume_A3": 16.2, "from_the_nearest_Ir_site_A": 0.3, "Bader_charge_e": 0.83}, "emptiest_Ir_site_before_it_was_emptied": {"height_A": -1.22, "neighbours_A": {"Ti": [2.41], "Ir": [2.67, 2.67, 2.67, 2.69, 2.69, 2.7, 2.72, 2.73, 2.74]}, "next_atom_beyond_those_A": 3.47, "Voronoi_volume_A3": 14.5}, "nearest_atom_to_that_site_now_A": 2.15, "Ga_to_that_A": 2.37, "over_the_lowest_form_eV": {"r²SCAN": 0.02}}, {"form": "D", "Ga": {"height_A": -3.32, "neighbours_A": {"Ir": [2.71, 2.71, 2.71, 2.71, 2.72, 2.72, 2.75, 2.76, 2.76, 2.76, 2.79, 2.8]}, "next_atom_beyond_those_A": 3.79, "Voronoi_volume_A3": 14.5, "from_the_nearest_Ir_site_A": 0.05, "Bader_charge_e": 0.9}, "emptiest_Ir_site_before_it_was_emptied": {"height_A": -3.38, "neighbours_A": {"Ir": [2.69, 2.7, 2.7, 2.71, 2.71, 2.72, 2.72, 2.72, 2.74, 2.75, 2.75, 2.76]}, "next_atom_beyond_those_A": 3.77, "Voronoi_volume_A3": 14.3}, "nearest_atom_to_that_site_now_A": 2.55, "Ga_to_that_A": 5.37, "over_the_lowest_form_eV": {"r²SCAN": 0.25}}, {"form": "E", "Ga": {"height_A": -3.41, "neighbours_A": {"Ir": [2.58, 2.61, 2.69, 2.7, 2.72, 2.74, 2.77, 2.77, 2.8, 2.8, 2.82]}, "next_atom_beyond_those_A": 3.74, "Voronoi_volume_A3": 15.3, "from_the_nearest_Ir_site_A": 0.06, "Bader_charge_e": 0.84}, "emptiest_Ir_site_before_it_was_emptied": {"height_A": -3.39, "neighbours_A": {"Ir": [2.67, 2.68, 2.69, 2.7, 2.71, 2.71, 2.72, 2.74, 2.74, 2.74, 2.78, 2.8]}, "next_atom_beyond_those_A": 3.8, "Voronoi_volume_A3": 14.3}, "nearest_atom_to_that_site_now_A": 2.44, "Ga_to_that_A": 2.68, "over_the_lowest_form_eV": {"r²SCAN": 0.26}}, {"form": "F", "Ga": {"height_A": -3.32, "neighbours_A": {"Ir": [2.65, 2.67, 2.69, 2.7, 2.71, 2.72, 2.78, 2.78, 2.84, 2.89, 2.91]}, "next_atom_beyond_those_A": 3.7, "Voronoi_volume_A3": 16.1, "from_the_nearest_Ir_site_A": 0.18, "Bader_charge_e": 0.83}, "emptiest_Ir_site_before_it_was_emptied": {"height_A": -3.36, "neighbours_A": {"Ir": [2.69, 2.7, 2.7, 2.7, 2.7, 2.72, 2.72, 2.73, 2.74, 2.75, 2.79, 2.8]}, "next_atom_beyond_those_A": 3.83, "Voronoi_volume_A3": 14.3}, "nearest_atom_to_that_site_now_A": 2.52, "Ga_to_that_A": 2.52, "over_the_lowest_form_eV": {"r²SCAN": 0.28}}, {"form": "G", "Ga": {"height_A": -3.42, "neighbours_A": {"Ir": [2.57, 2.64, 2.67, 2.68, 2.72, 2.73, 2.73, 2.77, 2.8, 2.8, 2.92]}, "next_atom_beyond_those_A": 3.77, "Voronoi_volume_A3": 15.4, "from_the_nearest_Ir_site_A": 0.08, "Bader_charge_e": 0.83}, "emptiest_Ir_site_before_it_was_emptied": {"height_A": -3.38, "neighbours_A": {"Ir": [2.69, 2.7, 2.7, 2.71, 2.71, 2.72, 2.72, 2.72, 2.74, 2.75, 2.75, 2.76]}, "next_atom_beyond_those_A": 3.77, "Voronoi_volume_A3": 14.3}, "nearest_atom_to_that_site_now_A": 2.57, "Ga_to_that_A": 2.65, "over_the_lowest_form_eV": {"r²SCAN": 0.31}}], "lowest_form_over_the_lowest_state_of_Ga_here_eV": {"r²SCAN": 1.19, "PBEsol": 1.31, "RPBE": 1.1}, "main_hops": [{"hop": 1, "between_forms": ["E", "G"], "atoms_that_move_A": [["Ga", 2.61]], "Ga_at_the_top": {"height_A": -3.34, "neighbours_A": {"Ir": [2.44, 2.44, 2.46, 2.46]}, "next_atom_beyond_those_A": 2.96, "Voronoi_volume_A3": 17.8, "Bader_charge_e": 0.86}, "top_over_its_two_ends_eV": {"r²SCAN": [0.52, 0.46]}, "top_over_the_lowest_form_eV": {"r²SCAN": 0.77}}, {"hop": 2, "between_forms": ["one that isn't listed", "one that isn't listed"], "atoms_that_move_A": [["Ir", 2.89]], "Ir_at_the_top": {"height_A": -2.31, "neighbours_A": {"Ga": [2.5], "Ir": [2.5, 2.54, 2.57, 2.81, 2.88, 2.91, 3.07]}, "next_atom_beyond_those_A": 3.3, "Voronoi_volume_A3": 17.8, "Bader_charge_e": -0.17}, "top_over_the_lowest_form_eV": {"r²SCAN": 2.48}}, {"hop": 3, "between_forms": ["F", "D"], "atoms_that_move_A": [["Ir", 2.65]], "Ir_at_the_top": {"height_A": -3.32, "neighbours_A": {"Ir": [2.5, 2.5, 2.55, 2.58, 2.7, 2.9, 2.93, 2.93]}, "next_atom_beyond_those_A": 3.44, "Voronoi_volume_A3": 17.7, "Bader_charge_e": 0.04}, "top_over_its_two_ends_eV": {"r²SCAN": [2.2, 2.23]}, "top_over_the_lowest_form_eV": {"r²SCAN": 2.48}}, {"hop": 4, "between_forms": ["one that isn't listed", "one that isn't listed"], "atoms_that_move_A": [["Ir", 2.63]], "Ir_at_the_top": {"height_A": -0.83, "neighbours_A": {"Ti": [2.44, 2.59, 2.6], "Ir": [2.52, 2.67], "Ga": [2.62]}, "next_atom_beyond_those_A": 3.15, "Voronoi_volume_A3": 17.7, "Bader_charge_e": -0.92}, "top_over_the_lowest_form_eV": {"r²SCAN": 2.5}}, {"hop": 5, "between_forms": ["one that isn't listed", "one that isn't listed"], "atoms_that_move_A": [["Ir", 2.71]], "Ir_at_the_top": {"height_A": -3.31, "neighbours_A": {"Ir": [2.45, 2.51, 2.53, 2.58, 2.71, 2.88, 2.89, 2.92]}, "next_atom_beyond_those_A": 3.52, "Voronoi_volume_A3": 17.6, "Bader_charge_e": 0.04}, "top_over_the_lowest_form_eV": {"r²SCAN": 2.52}}], "lowest_route_along_[-101]": {"hops_in_a_repeat": 36, "repeat_A": {"[-101]": 5.44, "[1-21]": 9.42}, "highest_hop": 5, "migration_barrier_eV": {"r²SCAN": 2.52, "PBEsol": 2.72, "RPBE": 2.35}}, "lowest_route_along_[1-21]": {"hops_in_a_repeat": 36, "repeat_A": {"[-101]": 5.44, "[1-21]": 9.42}, "highest_hop": 5, "migration_barrier_eV": {"r²SCAN": 2.52, "PBEsol": 2.72, "RPBE": 2.35}}}, {"defect": "Ga as an interstitial, or on a site beside an interstitial Ir atom", "not_calculated": "The learned potential put this defect's forms, and any routes that it found, over 1 eV above another's."}], "result": {"in the perfect crystal": {"carried_in_r²SCAN_by": "Ga in place of Ir, with one Ir vacancy", "activation_energy_eV": {"r²SCAN": 3.95, "PBEsol": 4.29, "RPBE": 3.73}}, "along [-101]": {"carried_in_r²SCAN_by": "Ga in place of Ir, with one Ir vacancy", "activation_energy_eV": {"r²SCAN": 3.71, "PBEsol": 4.02, "RPBE": 3.45}}, "along [1-21]": {"carried_in_r²SCAN_by": "Ga in place of Ir, with one Ir vacancy", "activation_energy_eV": {"r²SCAN": 3.71, "PBEsol": 4.02, "RPBE": 3.45}}, "segregation_energy_eV_negative_if_bound": {"r²SCAN": -0.17, "PBEsol": -0.17, "RPBE": -0.17}, "easiest_top_over_the_lowest_state_in_the_perfect_crystal_eV": {"r²SCAN": 3.54, "PBEsol": 3.85, "RPBE": 3.28}, "easiest_direction_less_the_perfect_crystal_eV": {"r²SCAN": -0.24, "PBEsol": -0.27, "RPBE": -0.28}, "agreement": "The methods agree on the sign. In r²SCAN, PBEsol and RPBE the activation energy is lower along the interface. They span 0.04 eV, or 14% of the largest.", "with_the_segregation_energy_counted": {"about": "That difference plus the segregation energy is the change in the activation energy of the flux of Ga, while it's dilute and in equilibrium with the perfect crystal. A strongly bound one soon fills its sites, and then gains less.", "easiest_direction_less_the_perfect_crystal_eV": {"r²SCAN": -0.42, "PBEsol": -0.44, "RPBE": -0.45}, "agreement": "The methods agree on the sign. In r²SCAN, PBEsol and RPBE that flux has a lower activation energy along the interface. They span 0.03 eV, or 7% of the largest."}, "log10_rates": {"about": "The common logarithm of (kT/h) exp(−E/kT), per second, with that activation energy as E. The prefactor is assumed, and entropies and correlation are left out, so it may be off by a few powers of ten.", "at_100_C": {"easiest direction": {"r²SCAN": -37.2, "PBEsol": -41.4, "RPBE": -33.7, "spread": 7.7}, "perfect crystal": {"r²SCAN": -40.5, "PBEsol": -45.1, "RPBE": -37.5, "spread": 7.6}}, "at_400_C": {"easiest direction": {"r²SCAN": -14.6, "PBEsol": -17.0, "RPBE": -12.7, "spread": 4.3}, "perfect crystal": {"r²SCAN": -16.4, "PBEsol": -19.0, "RPBE": -14.8, "spread": 4.2}}}}, "structures": {"of": "Ga in place of Ir, with one Ir vacancy, at the interface, relaxed in r²SCAN", "cell_A": [[10.8748, 0.0, 0.0], [-5.4374, 9.4178, 0.0], [5.4374, -3.1393, 22.7769]], "interface_at_z_A": 11.39, "symbols": "N N N N N N N N N N N N N Ti Ti Ti Ti Ti Ti Ti Ti Ti Ti Ti Ti Ti Ir Ir Ir Ir Ir Ir Ir Ir Ir Ir Ir Ir Ir Ir Ir Ir Ti Ti Ti Ti Ti Ti Ti Ti Ti Ti Ti Ti Ti N N N N N N N N N N N N N Ti Ti Ti Ti Ti Ti Ti Ti Ti Ti Ti Ti Ti N N N N N N N N N N N N N Ti Ti Ti Ti Ti Ti Ti Ti Ti Ti Ti Ti Ti Ir Ir Ir Ir Ir Ir Ir Ir Ir Ir Ir Ir Ir Ir Ir Ir Ir Ir Ir Ir Ir Ir Ir Ir Ir Ir Ir Ir Ir Ir Ir Ir Ir Ir Ir Ir Ir Ir Ir Ir Ir Ir Ir Ir Ir Ir Ir Ir Ir Ir Ir Ir Ir Ir Ir Ir Ir Ir Ir Ir Ir Ir Ir Ir Ir Ir Ir Ir Ir Ir Ir Ir Ir Ir Ir Ir Ir Ir Ga", "lowest_form_A": [[10.06, 3.41, 18.51], [12.15, 1.18, 18.54], [2.07, 4.09, 18.52], [14.24, -1.0, 18.51], [4.22, 1.89, 18.58], [4.96, 4.81, 18.58], [-0.0, 6.28, 18.48], [6.3, -0.26, 18.52], [7.12, 2.71, 18.58], [7.94, 5.58, 18.52], [8.32, -2.42, 18.51], [9.21, 0.51, 18.54], [11.26, -1.7, 18.54], [8.82, 2.23, 19.69], [10.87, -0.0, 19.68], [11.68, 2.86, 19.7], [12.95, -2.13, 19.7], [2.96, 0.66, 19.69], [3.66, 3.53, 19.69], [9.62, 5.13, 19.69], [5.07, -1.48, 19.69], [5.98, 1.4, 19.69], [6.66, 4.48, 19.69], [1.62, 5.77, 19.69], [8.0, -0.73, 19.7], [4.53, 6.53, 19.69], [-0.0, 6.28, 21.84], [4.01, -0.76, 21.88], [2.68, 1.65, 21.89], [1.41, 3.98, 21.88], [2.77, 6.32, 21.88], [6.72, -0.77, 21.88], [5.36, 1.6, 22.01], [4.14, 3.97, 22.01], [5.53, 6.27, 21.89], [9.54, -0.8, 21.83], [8.1, 1.49, 21.89], [6.81, 3.85, 22.01], [8.18, 6.21, 21.88], [12.23, -0.75, 21.83], [10.84, 1.55, 21.83], [9.53, 3.86, 21.88], [7.53, 7.16, 12.46], [9.7, 4.95, 12.48], [4.95, -1.43, 12.24], [0.92, 2.88, 12.5], [1.82, 5.86, 12.5], [7.95, -0.66, 12.5], [2.89, 0.7, 12.49], [3.83, 3.64, 12.5], [4.67, 6.53, 12.48], [10.89, -0.01, 12.51], [5.81, 1.45, 12.48], [6.72, 4.28, 12.5], [8.83, 2.13, 12.49], [-1.64, 6.72, 13.56], [0.5, 4.59, 13.62], [1.25, 7.51, 13.57], [2.57, 2.4, 13.67], [3.4, 5.31, 13.68], [9.63, -1.2, 13.65], [4.6, 0.2, 13.61], [5.46, 3.12, 13.7], [6.29, 6.0, 13.68], [12.56, -0.54, 13.63], [7.53, 1.0, 13.67], [8.39, 3.84, 13.66], [10.5, 1.69, 13.65], [7.97, 5.53, 14.83], [10.07, 3.37, 14.86], [0.03, 6.29, 14.78], [12.16, 1.19, 14.87], [2.12, 4.1, 14.85], [2.96, 7.01, 14.86], [3.37, -1.0, 14.8], [4.2, 1.91, 14.86], [5.04, 4.82, 14.86], [11.3, -1.71, 14.86], [6.27, -0.26, 14.81], [7.13, 2.66, 14.86], [9.22, 0.49, 14.87], [9.64, 5.07, 16.07], [11.74, 2.89, 16.09], [1.68, 5.8, 16.07], [2.95, 0.69, 16.08], [3.78, 3.6, 16.11], [4.6, 6.51, 16.1], [5.03, -1.46, 16.05], [5.87, 1.44, 16.1], [6.71, 4.34, 16.11], [12.98, -2.19, 16.08], [7.95, -0.72, 16.08], [8.8, 2.18, 16.1], [10.89, -0.01, 16.09], [8.37, 3.87, 17.34], [10.48, 1.69, 17.31], [0.43, 4.59, 17.32], [12.56, -0.5, 17.31], [2.52, 2.39, 17.33], [3.34, 5.3, 17.34], [9.2, 6.75, 17.32], [4.61, 0.23, 17.33], [5.44, 3.13, 17.37], [6.26, 6.04, 17.33], [6.69, -1.93, 17.32], [7.54, 0.97, 17.32], [9.61, -1.2, 17.32], [-4.1, 8.66, 1.39], [-0.04, 1.56, 1.4], [-1.42, 3.94, 1.42], [-2.74, 6.33, 1.4], [-1.36, 8.67, 1.41], [2.68, 1.58, 1.37], [1.3, 3.9, 1.41], [-0.02, 6.28, 1.44], [1.38, 8.62, 1.4], [5.44, 1.58, 1.37], [4.05, 3.91, 1.37], [2.72, 6.25, 1.41], [4.08, 8.62, 1.39], [8.14, 1.56, 1.38], [6.76, 3.95, 1.37], [5.43, 6.3, 1.37], [-2.75, 7.88, 3.6], [1.32, 0.81, 3.6], [-0.05, 3.15, 3.62], [-1.4, 5.5, 3.61], [-0.02, 7.87, 3.62], [4.05, 0.81, 3.61], [2.69, 3.15, 3.6], [1.33, 5.49, 3.62], [2.7, 7.84, 3.61], [6.77, 0.8, 3.59], [5.41, 3.15, 3.6], [4.06, 5.49, 3.6], [5.41, 7.86, 3.6], [9.47, 0.78, 3.61], [8.11, 3.14, 3.6], [6.76, 5.51, 3.6], [-1.41, 7.09, 5.8], [2.69, 0.01, 5.83], [1.32, 2.35, 5.82], [-0.05, 4.72, 5.81], [1.31, 7.08, 5.82], [5.4, 0.02, 5.83], [4.04, 2.35, 5.84], [2.67, 4.7, 5.83], [4.03, 7.08, 5.83], [8.12, 0.01, 5.83], [6.76, 2.37, 5.83], [5.39, 4.72, 5.83], [6.75, 7.09, 5.82], [10.84, 0.02, 5.82], [9.47, 2.37, 5.83], [8.1, 4.74, 5.82], [-0.05, 6.3, 8.0], [2.68, 1.6, 8.05], [1.29, 3.91, 8.02], [2.64, 6.26, 8.04], [6.79, -0.79, 8.05], [5.43, 1.61, 8.05], [4.03, 3.92, 8.04], [5.37, 6.29, 8.05], [9.48, -0.79, 8.05], [8.1, 1.59, 8.05], [6.73, 3.96, 8.04], [8.08, 6.32, 8.02], [12.17, -0.75, 8.04], [10.81, 1.59, 8.05], [9.43, 3.97, 8.02], [1.21, 5.5, 10.21], [4.09, 0.79, 10.32], [2.61, 3.15, 10.33], [3.95, 5.46, 10.31], [2.68, 7.79, 10.3], [6.78, 0.77, 10.29], [5.39, 3.16, 10.36], [6.72, 5.59, 10.33], [5.4, 7.89, 10.35], [9.46, 0.77, 10.35], [8.08, 3.23, 10.31], [-1.44, 5.64, 10.19], [-2.71, 7.95, 10.27], [1.3, 0.82, 10.34], [-0.14, 3.18, 10.3], [4.14, -0.78, 8.15]], "top_of_the_easiest_route_A": [[10.06, 3.41, 18.51], [12.15, 1.18, 18.54], [2.07, 4.09, 18.52], [14.24, -1.0, 18.51], [4.22, 1.89, 18.58], [4.96, 4.81, 18.58], [-0.0, 6.28, 18.48], [6.3, -0.26, 18.52], [7.12, 2.71, 18.58], [7.94, 5.58, 18.52], [8.32, -2.42, 18.51], [9.21, 0.51, 18.54], [11.26, -1.7, 18.54], [8.82, 2.23, 19.69], [10.87, -0.0, 19.68], [11.68, 2.86, 19.7], [12.95, -2.13, 19.7], [2.96, 0.66, 19.69], [3.66, 3.53, 19.69], [9.62, 5.13, 19.69], [5.07, -1.48, 19.69], [5.98, 1.4, 19.69], [6.66, 4.48, 19.69], [1.62, 5.77, 19.69], [8.0, -0.73, 19.7], [4.53, 6.53, 19.69], [-0.0, 6.28, 21.84], [4.01, -0.76, 21.88], [2.68, 1.65, 21.89], [1.41, 3.98, 21.88], [2.77, 6.32, 21.88], [6.72, -0.77, 21.88], [5.36, 1.6, 22.01], [4.14, 3.97, 22.01], [5.53, 6.27, 21.89], [9.54, -0.8, 21.83], [8.1, 1.49, 21.89], [6.81, 3.85, 22.01], [8.18, 6.21, 21.88], [12.23, -0.75, 21.83], [10.84, 1.55, 21.83], [9.53, 3.86, 21.88], [7.51, 7.19, 12.48], [9.65, 4.93, 12.48], [4.91, -1.44, 12.37], [0.91, 2.88, 12.5], [1.79, 5.86, 12.51], [7.94, -0.66, 12.5], [2.91, 0.74, 12.43], [3.82, 3.66, 12.5], [4.65, 6.57, 12.48], [10.91, 0.0, 12.51], [5.82, 1.48, 12.53], [6.7, 4.29, 12.49], [8.8, 2.13, 12.49], [-1.67, 6.71, 13.59], [0.48, 4.6, 13.6], [1.23, 7.51, 13.58], [2.56, 2.41, 13.67], [3.38, 5.33, 13.67], [9.62, -1.18, 13.65], [4.59, 0.22, 13.62], [5.44, 3.15, 13.71], [6.27, 6.01, 13.67], [12.56, -0.51, 13.63], [7.52, 0.99, 13.7], [8.37, 3.84, 13.67], [10.5, 1.7, 13.65], [7.95, 5.54, 14.84], [10.06, 3.38, 14.85], [0.0, 6.28, 14.79], [12.16, 1.2, 14.86], [2.11, 4.11, 14.85], [2.94, 7.02, 14.85], [3.35, -0.98, 14.83], [4.19, 1.92, 14.85], [5.02, 4.83, 14.86], [11.29, -1.7, 14.87], [6.27, -0.25, 14.83], [7.12, 2.66, 14.87], [9.22, 0.5, 14.87], [9.63, 5.07, 16.07], [11.73, 2.89, 16.08], [1.67, 5.8, 16.07], [2.94, 0.7, 16.09], [3.77, 3.61, 16.11], [4.59, 6.52, 16.1], [5.02, -1.46, 16.06], [5.86, 1.45, 16.11], [6.69, 4.35, 16.11], [12.97, -2.18, 16.08], [7.94, -0.71, 16.08], [8.8, 2.18, 16.1], [10.88, 0.0, 16.09], [8.37, 3.88, 17.34], [10.47, 1.7, 17.32], [0.43, 4.59, 17.32], [12.55, -0.5, 17.31], [2.51, 2.39, 17.33], [3.34, 5.31, 17.34], [9.2, 6.75, 17.32], [4.61, 0.23, 17.33], [5.44, 3.14, 17.38], [6.26, 6.04, 17.33], [6.69, -1.93, 17.32], [7.54, 0.97, 17.33], [9.61, -1.2, 17.32], [-4.09, 8.66, 1.38], [-0.04, 1.56, 1.39], [-1.41, 3.91, 1.42], [-2.73, 6.33, 1.4], [-1.35, 8.67, 1.4], [2.69, 1.57, 1.37], [1.32, 3.91, 1.41], [-0.01, 6.28, 1.44], [1.39, 8.61, 1.4], [5.45, 1.57, 1.37], [4.07, 3.91, 1.37], [2.74, 6.25, 1.41], [4.09, 8.62, 1.38], [8.15, 1.55, 1.37], [6.77, 3.94, 1.38], [5.44, 6.3, 1.37], [-2.74, 7.86, 3.59], [1.33, 0.8, 3.58], [-0.04, 3.13, 3.6], [-1.38, 5.49, 3.61], [-0.0, 7.85, 3.6], [4.05, 0.82, 3.58], [2.7, 3.14, 3.59], [1.36, 5.49, 3.61], [2.72, 7.85, 3.62], [6.77, 0.78, 3.6], [5.44, 3.14, 3.6], [4.08, 5.49, 3.6], [5.43, 7.86, 3.6], [9.48, 0.78, 3.61], [8.12, 3.13, 3.61], [6.78, 5.49, 3.6], [-1.38, 7.07, 5.78], [2.69, 0.02, 5.78], [1.34, 2.35, 5.8], [-0.01, 4.7, 5.79], [1.35, 7.06, 5.8], [5.36, -0.02, 5.74], [4.05, 2.37, 5.81], [2.72, 4.7, 5.82], [4.05, 7.09, 5.84], [8.07, 0.01, 5.93], [6.75, 2.31, 5.92], [5.42, 4.68, 5.84], [6.76, 7.07, 5.81], [10.84, 0.02, 5.82], [9.51, 2.37, 5.82], [8.12, 4.71, 5.82], [0.02, 6.29, 7.93], [4.0, -0.84, 7.95], [1.36, 3.93, 8.0], [2.72, 6.27, 8.01], [6.19, 0.42, 8.07], [4.09, 3.93, 8.02], [5.42, 6.28, 8.05], [9.51, -0.78, 8.07], [8.29, 1.69, 8.08], [6.77, 3.94, 8.05], [8.12, 6.29, 8.01], [12.2, -0.76, 8.03], [10.91, 1.6, 8.03], [9.51, 4.0, 8.02], [1.35, 5.53, 10.16], [0.24, 7.96, 9.96], [4.28, 0.82, 10.2], [2.75, 3.11, 10.33], [4.06, 5.46, 10.3], [2.83, 7.78, 10.32], [6.99, 0.85, 10.49], [5.48, 3.16, 10.37], [6.82, 5.6, 10.32], [5.52, 7.9, 10.37], [9.59, 0.78, 10.33], [8.19, 3.29, 10.31], [-1.31, 5.69, 10.19], [-2.65, 7.99, 10.28], [1.37, 0.84, 10.37], [-0.02, 3.2, 10.28], [2.87, 1.58, 8.07]]}, "notes_on_the_results": {"doubts": ["For Ga in place of Ir, with one Ir vacancy, at the interface: the host can rebuild around it into a structure that is 0.89 eV lower in r²SCAN, at the relaxations' settings. That was set aside, so its forms here are only metastable, and a route through rebuilt ones might have a lower top."]}, "run_times": ["search for forms and paths on the learned potential PET-MAD, 19 runs (107 to 187 atoms): 2 to 2,517 s each on 8 vCPUs (AMD EPYC, Intel Xeon).", "search for forms and paths on the learned potential PET-MAD, 2 runs (186 to 188 atoms): 11,464 to 14,320 s each on 16 vCPUs (AMD EPYC).", "force constants on the learned potential PET-MAD, from which DFT's optimiser starts, 29 runs (186 to 187 atoms): 69 to 352 s each on 8 vCPUs (AMD EPYC, Intel Xeon).", "r²SCAN relaxations of forms, paths and saddles in the DFT code, 31 runs (186 to 187 atoms): 17 to 289 s each on one H100.", "r²SCAN single point, with a search for lower electronic states, in the DFT code, 20 runs (107 to 187 atoms): 40 to 111 s each on one H100.", "PBEsol stresses of the perfect crystal, for its lattice, in the DFT code (1 atoms): 5 s on 16 vCPUs (AMD EPYC).", "PBEsol single point, with a search for lower electronic states, in the DFT code, 9 runs (107 to 187 atoms): 22 to 60 s each on one H100.", "RPBE stresses of the perfect crystal, for its lattice, in the DFT code (1 atoms): 5 s on 16 vCPUs (AMD EPYC).", "RPBE single point, with a search for lower electronic states, in the DFT code, 9 runs (107 to 187 atoms): 23 to 58 s each on one H100.", "r²SCAN single point, with a search for lower electronic states, in the DFT code, 2 runs (108 to 187 atoms): 49 to 126 s each on one H200.", "PBEsol single point, with a search for lower electronic states, in the DFT code, 2 runs (108 to 187 atoms): 20 to 70 s each on one H200.", "RPBE single point, with a search for lower electronic states, in the DFT code, 2 runs (108 to 187 atoms): 27 to 78 s each on one H200.", "r²SCAN relaxations of forms, paths and saddles in the DFT code, 6 runs (107 to 108 atoms): 390 to 1,329 s each on 8 vCPUs (AMD EPYC 9755)."]}